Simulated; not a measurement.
{"formula": "BaCaLa2Ni", "space_group": "P4/mmm", "property": "orbital make-up of the electronic states", "method": {"name": "r²SCAN, with Löwdin's projections of the states", "program": "our DFT code", "known_error": "In our tests on 61 crystals, our DFT code and VASP agreed within 0.05 eV on a centre and 1 point on a share nine times in ten, but another choice of orbitals often changes a share by 10 to 60% of itself, and typically moves a centre by 0.1 eV, or by 0.3 for an early metal's d and 0.7 for a metal's p."}, "notes": ["Our DFT code projects the states on free atoms' orbitals, made orthogonal by Löwdin's method, and our own script averages over energy, so counts and shares are approximate.", "A shell's centre is the mean energy of the middle 80% of its filled states, over all its element's atoms, and its marks are the means around their 10% and 90% points. Its count includes its share of the bonds, so a formally empty shell has one too.", "Energies are from the Fermi level, and states are counted down to −12 eV, or −17 for Ba 5p and La 5d. A shell may have gaps between its marks, so its centre is a mean and needn't be a level. Weight in a distant band can pull a mark far out, and the centre too.", "Densities of states are of both spins, and are converged to about 5%, except beside narrow peaks and in dips. Those at the Fermi level are averaged over about 0.1 eV, so beside a steep edge they take in its tail.", "The rest of the states lies in shells that aren't named, such as most elements' outer s, or in no orbital, as between the atoms. Most metals' empty p shells aren't projected on, so their neighbours' counts and shares take in part of that weight.", "The empty d shells of Ba and Ca are projected on for the shares, and not for the counts.", "The d shells of Ba, Ca and La are wide enough to take in part of the neighbours' states, so their weight in the filled states and at the Fermi level can be too high.", "The f shell of La is empty in the free atom, so its count is mixed in from other states, and its weight in the filled states and at the Fermi level depends much on the projection.", "These states are calculated without spin–orbit coupling, which would split Ba 5p."], "values": {"filled_shells": {"Ba 5p": {"electrons_per_atom": 5.9, "centre_eV": -14.37, "lower_mark_eV": -14.4, "upper_mark_eV": -14.3}, "La 5d": {"electrons_per_atom": 2.5, "centre_eV": -1.28, "lower_mark_eV": -2.8, "upper_mark_eV": -0.2}, "La 4f": {"electrons_per_atom": 0.1, "centre_eV": -1.37, "lower_mark_eV": -2.4, "upper_mark_eV": -0.2}, "Ni 3d": {"electrons_per_atom": 8.9, "centre_eV": -2.25, "lower_mark_eV": -2.6, "upper_mark_eV": -1.8}}, "states_at_the_fermi_level_per_eV_per_atom": 0.81, "mean_states_per_eV_per_atom_in_ranges_from_the_fermi_level": {"−1.5 to 0 eV": 0.88, "−0.3 to 0 eV": 0.89, "0 to 0.3 eV": 1.12, "0 to 1.5 eV": 1.58}, "shares_at_the_fermi_level_percent": {"La 5d": 46, "Ba 5d": 23, "Ca 3d": 8, "Ni 3d": 5, "La 4f": 4, "the rest": 14}, "states_at_the_fermi_level_per_eV_per_atom_of_its_element": {"Ba 5d": 0.94, "Ca 3d": 0.32, "La 5d": 0.94, "La 4f": 0.077, "Ni 3d": 0.21}}, "structure": {"cell": {"a": 5.584, "c": 6.02}, "sites": [["Ba", "1a", 0, 0, 0], ["Ca", "1c", 0.5, 0.5, 0], ["La", "2e", 0, 0.5, 0.5], ["Ni", "1d", 0.5, 0.5, 0.5]], "relaxed_in": "r²SCAN", "starting_structure": "a calculated one from the Alexandria database"}, "ground_state": {"method": "r²SCAN", "program": "our DFT code", "energy_above_hull_meV_per_atom": 90, "magnetic_order": "none"}, "notes_on_the_results": {"notes": ["Within 1.5 eV of the Fermi level the density of states, per eV and atom and averaged over about 0.1 eV, is highest (2.51) at the upper end of that range. Within 1.5 eV of the Fermi level it is lowest (0.66) at −1.25 eV."]}, "run_times": {"this_property": ["Our DFT code, r²SCAN single point with density of states, 2 runs (5 atoms, 294 k-points, 1,584-point k-mesh for the density of states): 48 to 55 s each on 4 vCPUs (Intel Xeon).", "Of these, the runs added for the analysis of the shells (methods run: r²SCAN) used 3.2 vCPU-minutes.", "Of these, the runs added for the analysis of the Fermi level (methods run: r²SCAN) used 3.7 vCPU-minutes.", "A calculation may also rest on runs that weren't added for it."]}}